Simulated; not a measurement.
{"formula": "MgMnF6", "space_group": "P-31c", "property": "effective masses", "method": {"name": "r²SCAN+U without spin–orbit coupling or phonons, as the bare bands' conductivity masses, averaged over each edge's carriers at 300 K", "program": "The DFT code and BoltzTraP2 26.3.1"}, "notes": ["A carrier's mass is the harmonic mean over directions.", "The distance to the next band is the least at one k-point, among the states within 0.1 eV of the edge.", "The moments are held in their order, which a real crystal may have lost at 300 K. Another order, even of nearly the same energy, can halve or double a heavy mass.", "Values are capped at 50 mₑ. A heavier mass is only rough, and the interpolation's noise can make it far too light.", "These masses can depend strongly on the U, and with the same U two codes differed by a quarter in one of our tests. Real carriers in such a crystal may hop as small polarons, which are left out.", "The remaining notes are on the crystal's structure and ground state.", "In our tests on five chlorides and bromides, the gap in r²SCAN with a U was up to 1.5 eV too narrow. We have tested no fluoride, whose gap may be several eV too narrow.", "r²SCAN+U can choose the wrong magnetic order, or give one to a crystal that really has none."], "caution": "Some of these results are doubtful; see the notes after them.", "values": {"electron_mass_mₑ": 47, "electron_masses_by_direction_mₑ": {"in the ab plane": 40, "along c": "over 50"}, "electron_density_of_states_mass_mₑ": 30, "effective_density_of_conduction_states_at_300_K_per_cm3": 4.1e+21, "conduction_bottom_at": "M", "distance_to_the_next_conduction_band_of_its_spin_eV": 0.0, "hole_mass_mₑ": 7.7, "hole_masses_by_direction_mₑ": {"in the ab plane": 12, "along c": 4.6}, "hole_density_of_states_mass_mₑ": 15, "effective_density_of_valence_states_at_300_K_per_cm3": 1.4e+21, "valence_top_at": "L", "distance_to_the_next_valence_band_of_its_spin_eV": 0.0}, "structure": {"cell": {"a": 4.82, "c": 8.969}, "sites": [["Mg", "2c", "1/3", "2/3", 0.25], ["Mn", "2b", 0, 0, 0], ["F", "12i", 0.0226, 0.3165, 0.1172]], "relaxed_in": "r²SCAN+U (U = 1.7 eV on Mn)", "starting_structure": "a calculated one from the Alexandria database"}, "ground_state": {"method": "r²SCAN+U", "program": "dft", "energy_above_hull_meV_per_atom": 12, "magnetic_order": "antiferromagnetic", "kind_of_order_is_decided_in_this_method": false}, "notes_on_the_results": {"notes": ["Electrons, whose edge lies at M: 40.0 mₑ in the ab plane and 72 along c, with a harmonic mean of 46.9. Their density-of-states mass, with all bands and valleys, is 30.1 mₑ. At the edge's own wavevector, the next band of its spin lies 0.06 eV higher. Among the states within 0.1 eV of the edge, that vertical distance falls to zero.", "The remaining notes are on the crystal's structure and ground state.", "The crystal lies 12 meV per atom above another structure of this formula, one from the Materials Project in space group R-3.", "The magnetic order is undecided, since the lowest states are too close to rank with confidence.", "The gap depends on the order: in r²SCAN+U and on the same k-points, another state, with a net moment of 3.0 μB per formula unit, has a gap that is 0.30 eV narrower."], "on_the_method": {"known_error": "We have no test on magnets or on bands as narrow as its electrons' and holes', whose masses depend strongly on the functional and the U, and whose real carriers often hop as small polarons."}}, "run_times": {"this_property": ["r²SCAN+U single point with band energies, 5 runs (16 atoms, 320 k-points, spin-polarised): from 16 s (bands at 73 k-points) to 29 s (bands at 289 k-points) on 16 vCPUs (AMD EPYC), summing to 1.9 min.", "BoltzTraP2, band interpolation and Boltzmann transport (16 atoms, 14 bands, 355 irreducible k-points): 11 s on 4 vCPUs (Intel Xeon).", "Together these used 30 vCPU-minutes."]}}